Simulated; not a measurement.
{"fragment": "SiCl2OCH(CH3)2", "formula": "SiC3H7OCl2", "face": "C54-TiSi₂(111)", "about": "Part of a network of reactions for the thermal atomic layer deposition of TiSi2 on itself. The slab was cut from the crystal at rev-vdW-DF2's lattice (a = 4.805, b = 8.267, c = 8.541 Å), and is 6.9 Å thick, with its lowest 42% of atoms held and Si outermost. In rev-vdW-DF2 it had the lowest surface energy of 26 endings of 9 low-index faces that aren't polar, each in its smallest cell, at chemical potentials midway between those of the film's equilibria with its two neighbouring solids. In rev-vdW-DF2's tests of this slab with Cl, CO and an adatom, a finer k-mesh than the energies' moved an energy of adsorption by up to 0.01 eV (1.1%), a wider cell (where the site was the same) by 0.006 eV (0.5%), and more held layers by 0.04 eV (3.5%), where the percentages are of those energies' mean size. The film is taken to be this form of the crystal, though it may grow in another, or be amorphous.", "method": "Plane-wave PAW DFT. rev-vdW-DF2 made the structures and vibrations, from starts that learned potentials proposed, and r²SCAN+rVV10, optB88-vdW and RPBE are single points on those structures. optB88-vdW is close kin to rev-vdW-DF2, so their agreement shows little, and RPBE has no dispersion, so it binds large fragments too weakly. A star marks what is adsorbed. Each fragment is alone in its cell on a clean face, where a film that grows is crowded and rough. Energies are electronic, with no zero-point energy unless they say so. The slab is Ti24Si48, with its lowest 30 atoms held, in a cell of 1.36 nm² by 25 Å, with a dipole correction. Its k-mesh is 2×2 shifted for structures and 3×3 for energies, which are extrapolated from a Gaussian smearing of 0.2 eV. Each energy had a search for lower electronic states. rev-vdW-DF2's also tested for a magnet, and the other methods have spin only where it found one. Free molecules and solids were relaxed in rev-vdW-DF2 too, in cells and meshes of their own, and each method has one cutoff for them and the slab. Atoms count as bonded within 1.22 times the sum of their covalent radii plus 0.1 Å, and hollows of different stacking aren't told apart. Wavenumbers are with the slab held still, so by the reduced mass the stretch of a bond to one of its atoms is too low, by up to about half where that atom is much the lighter.", "search": "The learned potential PET-MAD relaxed 112 starts, which were made by docking it at random sites. It then tried 96 changes to the lowest. Another learned potential relaxed 144 more starts. DFT relaxed 5 of the proposed structures.", "known_errors": ["Against 9 binding energies of H, O and small molecules on Ru, Rh and Ir, derived from measurements, the mean absolute error was 0.33 eV (29% of the mean size) in rev-vdW-DF2, 0.49 (43%) in r²SCAN+rVV10, 0.33 (29%) in optB88-vdW and 0.29 (25%) in RPBE. In rev-vdW-DF2, all of them were too strong. RPBE's error is mostly that of NH₃ and two alkanes, which it binds too weakly or not at all. In rev-vdW-DF2, 7 differences between them of over 0.2 eV (0.61 on average) were 25% off, and 100% had the right sign. So rev-vdW-DF2 missed our pass mark (0.2 eV and 25%, with differences under 50% off and 85% right in sign). Trends between faces are barely tested. No measured case had a halogen, a precursor or a large ligand, or was on Mo or a compound.", "A random 75 early fragments were searched again, about three times as hard and from another seed. In rev-vdW-DF2 that found a state over 0.1 eV lower (3% of a mean formation energy) in 6 of them, by at most 0.8 eV. The larger ones among them had had about 50 to 65 starts on PET-MAD, where later ones have 112."], "first_starts_that_became_something_else_on_PET-MAD": {"SiClOCH(CH3)2* + Cl*": 4}, "formation_energy_eV": {"reaction": "3 CH4(g) + H2O(g) + SiH4(g) + 2 HCl(g) → SiCl2OCH(CH3)2* + 6.5 H2(g)", "rev-vdW-DF2": -1.61, "r²SCAN+rVV10": -1.41, "optB88-vdW": -1.77, "RPBE": 0.45, "range": "2.22 eV, 169% of their mean size (0.36 eV without RPBE)", "signs": "differ, but only by RPBE's"}, "in_rev-vdW-DF2": {"bonded": "O to 1 Si; Si to 1 Si and 1 Ti", "bonds_to_the_slab_Å": {"O11–Si(s)": [1.88], "Si12–Ti(s)": [2.54], "Si12–Si(s)": [2.76]}, "own_bonds_Å": {"C1–C5": 1.51, "C5–C7": 1.51, "C5–O11": 1.49, "O11–Si12": 1.78, "Si12–Cl13": 2.12, "Si12–Cl14": 2.11}, "bader_charge_e": -0.68, "bader_charges_e": {"C1": 0.03, "C5": 0.39, "C7": 0.02, "O11": -1.42, "Si12": 1.69, "Cl13": -0.75, "Cl14": -0.75}, "work_function_eV": {"clean": 4.68, "with_it": 4.46}, "d_band_centre_of_the_bonded_atoms_when_clean_eV": 1.13, "largest_move_of_a_slab_atom_Å": 0.23, "poses_and_their_eV_above_it_on_the_structures_mesh": [["O to 1 Si; Si to 1 Si and 1 Ti", 0.0], ["O to 1 Si; Si to 1 Si and 1 Ti", 0.02], ["Si to 1 Si", 0.46]], "structure_Å": "C1 0.00 0.00 3.14; H2 0.32 -1.04 2.98; H3 0.39 0.33 4.12; H4 0.44 0.63 2.36; C5 -1.51 0.11 3.14; H6 -1.95 -0.55 3.90; C7 -2.04 1.53 3.29; H8 -1.63 2.18 2.51; H9 -1.73 1.93 4.27; H10 -3.13 1.55 3.24; O11 -2.01 -0.45 1.85; Si12 -3.14 -1.79 1.55; Cl13 -4.73 -1.15 2.80; Cl14 -2.28 -3.31 2.73; Si(s) -2.06 0.31 0.13; Ti(s) -3.39 -1.72 -0.97"}, "run_times": ["a search for a fragment's poses with the learned potential PET-MAD (86 atoms): 1,103 s on 16 vCPUs (Intel Xeon).", "relaxations with a learned potential, and not DFT (86 atoms): 30 s on one shared H100.", "rev-vdW-DF2 relaxation of a slab, 6 runs (72 to 86 atoms): 25 to 769 s each on 16 vCPUs (AMD EPYC, Intel Xeon).", "rev-vdW-DF2 single point on a slab, with a search for lower electronic states, 3 runs (72 to 86 atoms): 14 to 292 s each on 16 vCPUs (AMD EPYC).", "r²SCAN+rVV10 single point on a slab, with a search for lower electronic states, 2 runs (72 to 86 atoms): 85 to 117 s each on 16 vCPUs (AMD EPYC).", "optB88-vdW single point on a slab, with a search for lower electronic states, 2 runs (72 to 86 atoms): 27 to 135 s each on 16 vCPUs (AMD EPYC, Intel Xeon).", "RPBE single point on a slab, with a search for lower electronic states, 2 runs (72 to 86 atoms): 19 to 30 s each on 16 vCPUs (AMD EPYC).", "rev-vdW-DF2 force constants of an adsorbate by finite differences in the DFT code, 3 runs (86 atoms): 575 to 1,340 s each on 16 vCPUs (Intel Xeon)."]}